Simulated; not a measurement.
{"formula": "AgBiOTe", "space_group": "P4/nmm", "property": "Bader charges", "method": {"name": "r²SCAN, with Bader's analysis of the density", "program": "our DFT code", "known_error": "In our tests on over 100 crystals, our DFT code's and VASP's mean charges of an element differed by 0.01 e in the median, and by about 0.3 e at most, in perchlorates, where our DFT code's match a calculation with all the electrons."}, "notes": ["A Bader charge is not an oxidation state: in a salt it's usually smaller, and in an alloy it also counts how the atoms share the space.", "Our own script averages the atoms' charges, and gives any maximum of the density on a bond between two like atoms of a non-metal or metalloid to those atoms.", "The values leave out spin–orbit coupling.", "The remaining notes are on the crystal's structure and ground state.", "The ground state's two gaps alone don't show whether spin–orbit coupling has inverted the bands.", "r²SCAN puts Cu's and Ag's filled d levels too high, so such a compound's gap is typically 0.6 to 1.1 eV too narrow, and can close.", "With spin–orbit coupling a gap in r²SCAN is usually too narrow, unless the bands are inverted, so it needn't be nearer the real one than the gap without."], "values": {"mean_charges_e": {"Ag": 0.17, "Bi": 1.67, "O": -1.23, "Te": -0.61}, "mean_basin_volumes_Å3": {"Ag": 19.4, "Bi": 20.3, "O": 13.0, "Te": 32.3}}, "structure": {"origin_choice": 2, "cell": {"a": 4.094, "c": 10.139}, "sites": [["Ag", "2a", 0.75, 0.25, 0], ["Bi", "2c", 0.25, 0.25, 0.3823], ["O", "2b", 0.75, 0.25, 0.5], ["Te", "2c", 0.25, 0.25, 0.7968]], "relaxed_in": "r²SCAN", "starting_structure": "a calculated one, made by putting other elements into a structure from the Materials Project or the Crystallography Open Database and relaxing it with the learned potential PET-OMat"}, "ground_state": {"method": "r²SCAN", "program": "our DFT code", "energy_above_hull_meV_per_atom": 13, "magnetic_order": "none"}, "run_times": {"this_property": ["Our DFT code, r²SCAN single point with Bader charges (8 atoms, 256 k-points): 12 s on 4 vCPUs (AMD EPYC)."]}}